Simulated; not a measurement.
{"formula": "AgF2", "space_group": "Pbca", "property": "surface energy and band edges", "of": {"face": "(1 0 0)", "termination": "half a plane of Ag, with F at 0.96 Å beneath it as cut"}, "method": {"name": "r²SCAN on a slab, with HSE06 for the band edges that are marked so", "program": "dft", "known_error": "Magnets with a gap are untested, and on ten faces of other crystals ionisation energies were on average 0.8 eV too low in r²SCAN and 0.4 eV off in HSE06, and up to 1.7 and 1.1 too low."}, "notes": ["The slab was started in the crystal's magnetic order, and no other was tried at the face.", "The moments are sizes, for each element's outermost atoms, however deep those lie. Each is within a sphere whose radius is about 0.4 of its atom's shortest bond, so a change in that bond at the face changes the value by that alone.", "The cut leaves half of one plane on each side, and a face that ends in a whole plane can have very different values.", "The slab's atoms weren't shaken in DFT, so any distortion that orders the orbitals at the face may have been missed. In our tests with a U on six faces whose ions have a choice of orbitals, shaking lowered two surface energies, by 12 and 23%.", "The slab is bare and stoichiometric. A learned potential (PET-OMat) chose its cut and starting positions, from which r²SCAN relaxed it, with its middle held. A reconstruction may have been missed.", "The remaining notes are on the crystal's structure and ground state.", "r²SCAN can choose the wrong magnetic order, or give one to a crystal that really has none."], "caution": "Some of these results are doubtful; see the notes after them.", "structure": {"cell": {"a": 5.145, "b": 5.622, "c": 5.782}, "sites": [["Ag", "4a", 0, 0, 0], ["F", "8c", 0.1872, 0.1978, 0.37]], "relaxed_in": "r²SCAN", "starting_structure": "a measured one from the Crystallography Open Database", "slab": {"atoms": 48, "thickness_A": 20.6, "surface_cell": {"a": 5.62, "b": 5.78, "gamma": 90.0}}}, "values": {"surface_energy_J_per_m2": 0.59, "ionisation_energy_eV": 7.3, "electron_affinity_eV": 6.56, "ionisation_energy_hse06_eV": 8.52, "electron_affinity_hse06_eV": 5.94, "gap_at_face_eV": 0.74, "tensile_surface_stress_averaged_over_directions_N_per_m": -1.0, "outer_atoms_move_out_from_slab_middle_A": {"Ag": -0.92}, "moment_within_spheres_of_topmost_atoms_μB": {"Ag": 0.52}, "their_moment_within_spheres_in_the_crystal_μB": {"Ag": 0.48}}, "ground_state": {"method": "r²SCAN", "program": "dft", "energy_above_hull_meV_per_atom": 0, "magnetic_order": "antiferromagnetic"}, "notes_on_the_results": {"notes": ["Relaxing forms new Ag–F bonds of 2.09 Å in place of severed ones.", "It moves Ag atoms by up to 1.1 Å, so the values are of a face that has rearranged, and may no longer end as it was cut.", "The cut breaks 12.3 Ag–F (2.09 to 2.10 Å) bonds per nm², besides 6.2 Ag–F (2.60 Å) contacts, for the two new faces together.", "Another cut of this face gives 0.59 J/m².", "The remaining notes are on the crystal's structure and ground state.", "Without a U, the gap in r²SCAN of a compound with moments on an open d shell can be several times too narrow."]}, "run_times": {"this_property": ["The learned potential PET-OMat, first guess at the structure, which DFT may not use (12 atoms): 11 s on 4 vCPUs (AMD EPYC).", "The learned potential PET-OMat, screening and relaxations of candidate slabs, 3 runs (at most 96 atoms): from 73 s (1 face) to 4.3 min (12 faces) on 16 vCPUs (AMD EPYC), summing to 7.2 min.", "r²SCAN relaxation in a fixed cell, 8 runs (spin-polarised, cell with vacuum): from 41 s (36 atoms, 20 k-points, 7 steps) to 2.0 min (48 atoms, 16 k-points, 6 steps) on 16 vCPUs, summing to 9.6 min.", "r²SCAN single point, 13 runs (spin-polarised): from 5 s (12 atoms, 175 k-points) to 2.2 min (48 atoms, 25 k-points, cell with vacuum) on 16 vCPUs, summing to 10 min.", "r²SCAN single point, 2 runs (24 atoms, 12 k-points, spin-polarised, cell with vacuum): 45 to 66 s each on 4 vCPUs (Intel Xeon).", "r²SCAN single point with band energies, 4 runs (spin-polarised, cell with vacuum): from 56 s (36 atoms, 30 k-points, bands at 38 k-points) to 1.7 min (36 atoms, 30 k-points, bands at 28 k-points) on 16 vCPUs, summing to 5.3 min.", "r²SCAN single point with band energies, 2 runs (12 atoms, bands at 1 k-point, spin-polarised): 17 s (54 k-points) and 29 s (108 k-points) on 4 vCPUs (Intel Xeon).", "HSE06 single point with band energies (12 atoms, 54 k-points, bands at 5 k-points, spin-polarised): 47 s on 16 vCPUs (Intel Xeon).", "HSE06 single point, 4 runs (spin-polarised, cell with vacuum): from 69 s (24 atoms, 12 k-points) to 5.0 min (36 atoms, 9 k-points) on 16 vCPUs, summing to 10 min.", "Together these used 12 vCPU-hours.", "These runs were for 4 cuts of its faces together."]}}